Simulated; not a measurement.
{"material": "Cu2HfAl", "structure_type": "Heusler", "space_group": "Fm-3m (225)", "method": "Plane-wave PAW DFT, on a perfect, fully ordered crystal. r²SCAN, PBEsol and RPBE each relaxed it at 0 K within its space group, and searched its primitive cell for a lower electronic or magnetic state. Each keeps its own lattice. The main method is r²SCAN, whose lattice and moments any further method takes, with no such search. Spin–orbit coupling is left out unless it's named. Each film or square line is a flawless single crystal at 295 K, with the bulk's bands, and with walls that are assumed to scatter every electron diffusely. Grain boundaries, liners, surface states and confinement are left out, so the narrowest widths only show that model's limit. It's solved in the relaxation-time approximation, in which each state takes the transport time of the nearest patch of the Fermi surface in the bulk's full Boltzmann solution for scattering by phonons. A mean is over 192 evenly spread orientations, as for long grains in series.", "lab_check": "This model passed its lab check on elemental metals' films. With diffuse faces the main method differed from 16 measured rises in resistivity of thin single-crystal films, of 6 elemental metals and nearly all from one laboratory, by 39% on average (12 too low), where our limit for passing is 50%, and gave about half of the one magnet's. It differed from 12 less certain values by a factor of 1.5 on average. An earlier study of this model missed a stricter limit on more films. Lines are unchecked. No compound has a firm check.", "conventional_cell_by_method": {"r²SCAN": {"a_A": 6.1604}, "PBEsol": {"a_A": 6.1376}, "RPBE": {"a_A": 6.2708}}, "primitive_cell_in_r²SCAN": {"vectors_A": [[0.0, 3.0802, 3.0802], [3.0802, 0.0, 3.0802], [3.0802, 3.0802, 0.0]], "fractional_sites": [["Hf", 0.5, 0.5, 0.5], ["Al", 0.0, 0.0, 0.0], ["Cu", 0.25, 0.25, 0.25], ["Cu", 0.75, 0.75, 0.75]]}, "largest_difference_from_a_fuller_solution_on_the_Cartesian_axes_at_5_to_20_nm_percent": {"r²SCAN": 0.7, "PBEsol": 0.7, "RPBE": 0.7, "r²SCAN with spin–orbit coupling": 0.6}, "widths_nm": [2, 3, 4, 5, 7, 10, 15, 20, 30, 50], "mean_resistivity_uohm_cm": {"r²SCAN": {"bulk": 12.9, "film": [40.2, 31.7, 27.3, 24.5, 21.2, 18.6, 16.6, 15.6, 14.6, 13.9], "line": [72.6, 52.7, 42.6, 36.5, 29.6, 24.3, 20.3, 18.3, 16.3, 14.9]}, "PBEsol": {"bulk": 13.3, "film": [40.0, 31.7, 27.4, 24.6, 21.4, 18.9, 16.9, 15.9, 15.0, 14.3], "line": [71.7, 52.2, 42.4, 36.4, 29.6, 24.5, 20.5, 18.5, 16.7, 15.2]}, "RPBE": {"bulk": 13.5, "film": [41.3, 32.7, 28.1, 25.3, 22.0, 19.4, 17.3, 16.3, 15.3, 14.5], "line": [74.3, 54.0, 43.8, 37.6, 30.5, 25.1, 21.0, 19.0, 17.0, 15.5]}, "r²SCAN with spin–orbit coupling": {"bulk": 13.1, "film": [40.5, 32.0, 27.5, 24.7, 21.4, 18.8, 16.8, 15.8, 14.8, 14.1], "line": [72.8, 52.9, 42.8, 36.7, 29.8, 24.5, 20.5, 18.5, 16.6, 15.1]}}, "least_and_most_of_the_orientations_tried_in_r²SCAN_uohm_cm": {"film": {"5 nm": [20.1, 27.7], "10 nm": [16.7, 20.0], "20 nm": [14.8, 16.1]}, "line": {"5 nm": [27.7, 39.7], "10 nm": [20.6, 25.6], "20 nm": [16.8, 18.8]}}, "by_top_face_in_r²SCAN_uohm_cm": {"(001), with the current along [110]": {"film": {"5 nm": 20.9, "10 nm": 17.1, "20 nm": 15.0}, "line": {"5 nm": 39.0, "10 nm": 25.1, "20 nm": 18.5}}, "(001), with the current at right angles to [110]": {"film": {"5 nm": 20.9, "10 nm": 17.1, "20 nm": 15.0}, "line": {"5 nm": 39.0, "10 nm": 25.1, "20 nm": 18.5}}, "(110), with the current along [1-10]": {"film": {"5 nm": 26.4, "10 nm": 19.7, "20 nm": 16.1}, "line": {"5 nm": 39.0, "10 nm": 25.1, "20 nm": 18.5}}, "(110), with the current at right angles to [1-10]": {"film": {"5 nm": 20.1, "10 nm": 16.7, "20 nm": 14.8}, "line": {"5 nm": 27.7, "10 nm": 20.6, "20 nm": 16.8}}, "(111), with the current along [10-1]": {"film": {"5 nm": 27.7, "10 nm": 19.9, "20 nm": 16.1}, "line": {"5 nm": 39.7, "10 nm": 25.6, "20 nm": 18.8}}, "(111), with the current at right angles to [10-1]": {"film": {"5 nm": 27.7, "10 nm": 19.9, "20 nm": 16.1}, "line": {"5 nm": 37.0, "10 nm": 24.5, "20 nm": 18.4}}}, "mean_resistivity_of_a_10_nm_line": {"range_across_methods_as_percent_of_their_mean": 3.4, "over_copper's_in_the_same_functional": {"r²SCAN": 2.99, "PBEsol": 3.05, "RPBE": 2.9, "r²SCAN with spin–orbit coupling": 3.02}}, "mean_resistivity_of_a_5_nm_line": {"range_across_methods_as_percent_of_their_mean": 3.2, "over_copper's_in_the_same_functional": {"r²SCAN": 2.52, "PBEsol": 2.54, "RPBE": 2.44, "r²SCAN with spin–orbit coupling": 2.53}}, "run_times": ["r²SCAN relaxation of the crystal, with a search for lower electronic states, in the DFT code (4 atoms): 19 s on 32 vCPUs (AMD EPYC).", "PBEsol relaxation of the crystal, with a search for lower electronic states, in the DFT code (4 atoms): 28 s on 32 vCPUs (Intel Xeon).", "RPBE relaxation of the crystal, with a search for lower electronic states, in the DFT code (4 atoms): 20 s on 32 vCPUs (Intel Xeon).", "r²SCAN phonons and phonon-limited resistivity, in the DFT code (4 atoms): 300 s on 32 vCPUs (AMD EPYC).", "PBEsol phonons and phonon-limited resistivity, in the DFT code (4 atoms): 310 s on 32 vCPUs (AMD EPYC).", "RPBE phonons and phonon-limited resistivity, in the DFT code (4 atoms): 268 s on 32 vCPUs (AMD EPYC).", "r²SCAN with spin–orbit coupling phonons and phonon-limited resistivity, in the DFT code (4 atoms): 1,623 s on 32 vCPUs (AMD EPYC)."]}